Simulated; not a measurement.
{"formula": "Sc4Fe2Ga5", "space_group": "P2/m", "property": "relaxed structure and formation energy", "method": {"name": "r²SCAN", "program": "dft", "known_error": "On magnetic metals in our tests, it missed measured formation enthalpies by 0.08 eV per atom and volumes by 2% on average. Its competing phases and elements may have used any of our builds. Put on one zero, their energies agreed within 0.13 meV per atom in nine of ten, but about one magnetic run in fifty ended in another state."}, "notes": ["The hull is built from a list of measured and predicted phases of these elements, in the same method. Most of those were relaxed by a learned potential and then loosely by DFT, which in a few left the potential's cell as it was.", "In our tests the cohesive energies of 22 transition metals missed by 0.4 eV per atom on average, and a compound carries its elements' errors in proportion.", "The states at the Fermi level are averaged over about 0.1 eV.", "A label such as Sc1 counts that element's sites, in the structure's order.", "The formation energy is relative to hcp Sc (ferromagnetic in r²SCAN, unlike the real metal; the moments lower that metal by about 40 meV per Sc atom), ferromagnetic bcc Fe and α-Ga.", "Our list of phases has no other structure of this formula, so none was compared.", "r²SCAN puts the magnetic metals Cr, Fe and Co too low in energy beside many of their compounds, so one that has been made can seem unstable, most of all where that element is among its competing phases. In our tests, the formation energies of CoSb, Co₂P, Zr₂Co, HfCo₂, FeGe, FeSi and Cr₃Si lay about 0.1 to 0.2 eV per atom above measured ones, but those of Pt's alloys with Cr or Fe (CrPt₃, FePt, FePt₃ and Fe₃Pt) lay about as far below.", "r²SCAN can give a metal moments that are too large, or that the real one lacks, and can choose the wrong order."], "structure": {"cell": {"a": 6.831, "b": 3.232, "c": 8.787, "beta": 95.11}, "sites": [["Sc", "2m", 0.244, 0, 0.5558], ["Sc", "2m", 0.3381, 0, 0.1326], ["Fe", "2n", 0.4423, 0.5, 0.3738], ["Ga", "1b", 0, 0.5, 0], ["Ga", "2n", 0.0663, 0.5, 0.3009], ["Ga", "2n", 0.3099, 0.5, 0.8379]], "relaxed_in": "r²SCAN", "before_relaxation": {"source": "a guess, made by putting other elements into a structure that a learned potential had relaxed, and scaling its cell", "space_group": "P2/m", "cell": {"a": 7.093, "b": 3.183, "c": 8.731, "beta": 94.54}, "sites": [["Sc", "2m", 0.2962, 0, 0.563], ["Sc", "2m", 0.3156, 0, 0.1581], ["Fe", "2n", 0.4257, 0.5, 0.3684], ["Ga", "1b", 0, 0.5, 0], ["Ga", "2n", 0.0447, 0.5, 0.3348], ["Ga", "2n", 0.3429, 0.5, 0.8558]]}}, "values": {"formation_energy_eV_per_atom": -0.387, "energy_above_hull_meV_per_atom": 162, "cohesive_energy_eV_per_atom": 3.99, "band_gap_eV": 0.0, "states_at_fermi_level_per_eV_per_atom": 0.65, "unenhanced_sommerfeld_coefficient_mJ_per_K2_per_mol_of_atoms": 1.53, "density_g_per_cm3": 5.5, "volume_Å3_per_atom": 17.57, "magnetic_order": "antiferromagnetic", "kind_of_order_is_decided_in_this_method": true, "net_moment_μB_per_formula_unit": 0.0, "dimensions_of_bonding": 3, "is_polar": false, "nearest_neighbours_Å": {"Fe–Fe": 2.29, "Fe–Ga": 2.59, "Ga–Ga": 2.64, "Sc–Fe": 2.71}, "neighbours": {"Sc1": "4 Fe (2 at 2.71 and 2 at 2.72 Å), 6 Ga (2 at 2.94, 2 at 2.96 and 2 at 3.03 Å) and 3 Sc (2 at 3.23 and 1 at 3.39 Å)", "Sc2": "2 Fe at 2.71 Å, 8 Ga at 2.89 to 3.04 Å and 3 Sc (2 at 3.23 and 1 at 3.35 Å)", "Fe": "1 Fe at 2.29 Å, 2 Ga at 2.59 and 2.62 Å and 6 Sc (4 at 2.71 and 2 at 2.72 Å)", "Ga1": "6 Ga (2 at 2.64, 2 at 2.65 and 2 at 3.23 Å) and 4 Sc at 2.97 Å", "Ga2": "1 Fe at 2.59 Å, 4 Ga (1 at 2.64, 1 at 2.74 and 2 at 3.23 Å) and 6 Sc (2 at 2.94, 2 at 2.96 and 2 at 3.03 Å)", "Ga3": "1 Fe at 2.62 Å, 4 Ga (1 at 2.65, 1 at 2.74 and 2 at 3.23 Å) and 6 Sc (2 at 2.89, 2 at 2.96 and 2 at 3.04 Å)"}, "lowest_mixture_of_other_formulas": [{"formula": "ScGa", "space_group": "Cmcm", "share_of_atoms": 0.455, "formation_energy_eV_per_atom": -0.683, "structure_is_from": "the Materials Project"}, {"formula": "Sc3Ga5", "space_group": "Pnma", "share_of_atoms": 0.364, "formation_energy_eV_per_atom": -0.655, "structure_is_from": "the Materials Project"}, {"formula": "Fe", "share_of_atoms": 0.182}], "energy_above_that_mixture_meV_per_atom": 162}, "notes_on_the_results": {"notes": ["DFT reaches this structure both by itself and after a learned potential has taken the relaxation's first steps. No distortion of lower symmetry was looked for, except any that an order of spins or orbitals brings, so the crystal may be unstable against one."]}, "run_times": {"relaxation_and_ground_state": ["The learned potential PET-OMat, first guess at the structure, which DFT may not use (11 atoms): 12 s on 4 vCPUs (AMD EPYC).", "r²SCAN single point, 3 runs (11 atoms): from 19 s to 22 s (both of those: 48 k-points, spin-polarised) on 4 vCPUs (AMD EPYC), summing to 60 s.", "r²SCAN single point, 28 runs (spin-polarised): from 11 s (11 atoms, 240 k-points, light settings) to 92 s (44 atoms, 60 k-points, light settings) on 16 vCPUs (AMD EPYC), summing to 14 min.", "r²SCAN relaxation, 4 runs (spin-polarised): from 14 s (11 atoms, 84 k-points, 6 steps) to 1.8 min (22 atoms, 240 k-points, 4 steps) on 16 vCPUs (AMD EPYC), summing to 3.3 min.", "r²SCAN single point (11 atoms, 216 k-points, spin-polarised, light settings): 23 s on 16 vCPUs (AMD EPYC).", "r²SCAN single point with band energies (22 atoms, 240 k-points, bands at 184 k-points, spin-polarised): 99 s on 16 vCPUs (AMD EPYC).", "Together these used 5.3 vCPU-hours."]}}